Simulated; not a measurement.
{"conductor": "Cu (fcc)", "grain_boundary": "asymmetric 35.4° boundary (1 -4 1)/(-11 -4 5) (Σ27)", "guest": "O", "series": ["O at the asymmetric 35.4° boundary (1 -4 1)/(-11 -4 5) (Σ27) of Cu (fcc)", "2.46 guests per nm² at the asymmetric 35.4° boundary (1 -4 1)/(-11 -4 5) (Σ27) of Cu (fcc)"], "method_of_the_energies": "Plane-wave PAW DFT in our DFT code, at 0 K, without vibrations or spin–orbit coupling. The periodic cell has 234 atoms, and two boundaries about 17 Å apart, which an inversion makes alike. r²SCAN relaxed its atoms (to 0.015 eV/Å, on a coarser mesh, and without the program's test for saddles) and its third vector. The energies are single points on a mesh of 24 k-points in the whole zone, in a single layer along the normal, with a Gaussian smearing of 0.15 eV extrapolated to none, and with the search for lower electronic states on. Those in PBEsol and RPBE are on r²SCAN's structures, scaled evenly to each method's own bulk volume. The plane waves fade out smoothly around 540 eV in r²SCAN, 510 eV in PBEsol and 510 eV in RPBE. The segregation energy is the mean cost of moving a guest to the boundary from the perfect crystal, so a negative one favours the boundary. In the perfect crystal the guest has the lowest of 3 forms that r²SCAN relaxed, in holes that a learned potential proposed or in an atom's place. That cell is fixed, and has 144 sites and 78 k-points. Any of the host's atoms that are gained or lost count at the bulk's energy. The clean boundary has the same cutoffs and k-points.", "method_of_the_resistance": "Landauer transmission at zero bias between two semi-infinite perfect crystals, from plane-wave PAW DFT in our DFT code, in r²SCAN, PBEsol and LAK (the meta-GGA of Lebeda, Aschebrock and Kümmel), all on one structure. The junction's potential comes from a slab of 334 atoms, with about 15 Å or more of each crystal, k-points that span 38 Å or more, a Gaussian smearing of 0.1 eV and no search for lower electronic states. Each crystal's potential comes from a bulk run of its own. The plane waves fade out smoothly around 540 eV in r²SCAN, 510 eV in PBEsol and 570 eV in LAK. The conductance per area, G, is averaged over the electrons' energies at 300 K, with the atoms at rest, and is summed over 72 inequivalent k-points in r²SCAN, on a fixed mesh of 14×10. With G₁ and G₂ the perfect crystals' ballistic conductances, the specific resistance is 1/G − (1/G₁ + 1/G₂)/2, a formula that takes the arriving electrons' directions to be randomised. 1 fΩ m² is 10⁻¹⁵ Ω m². The junction is one boundary of the periodic cell, cut midway to the next on each side, and not relaxed again. The program's second, refined self-consistent run was left out.", "structure_found_by": "The clean boundary is the lowest that r²SCAN relaxed after a search on learned potentials. Each of its repeats was given 2 guests. 2 independent searches, and one more from their best, made 5,503 trials on the learned NEP89 and PET-MAD-XS, many with annealing, that varied the guests' places and the host's atoms. The learned PET-MAD ranked the best, and another learned potential annealed the lowest again. r²SCAN relaxed 9 candidates, and this is the lowest that ended soundly, as the relaxation's mesh ranked them. No larger repeat was tried, and the search kept the boundary to a layer about 10 Å thick. The host could rebuild, so the added resistance includes any change of the host's own form, and the segregation energy any gain that the clean boundary's search had missed.", "tests": "For three lone O and C atoms at such boundaries in Ru and Cu, finer meshes at the boundary changed the segregation energy by at most 0.025 eV (2.5%). A finer sum over k-points, with 15 Å of each crystal in place of 11, changed the added resistance by at most 3% of itself. Thicker grains weren't tested with a guest. Without one, grains about 1.7 times as thick changed the resistance by 7% in MoSi2, by 4% in Cu and by under 2% in seven other conductors. On 15 ordered grain boundaries in 11 conductors, 25 Å of each crystal in the slab changed the resistance by at most 0.5%. As a second code, SIESTA with TBtrans repeated 21 of our smaller general boundaries and faults in PBEsol, on the same structures and by the same formula. Of those, 9 had guests, and all were drawn at random. Our DFT code's whole resistance differed from SIESTA's by a median 0.9%, and by at most 19%.", "lab_check": "We found no usable measurement of what a known amount of an impurity adds to a boundary's resistance. On elemental metals' clean boundaries this method missed its lab check, as in earlier studies, since real polycrystals resisted up to several times as much. These energies haven't been compared with measurements.", "geometry": {"chosen": "At random, from the boundaries with unlike planes on the two sides that fit a small periodic cell, are turned by over 15° and lie over 10° from a symmetric one, leaving out those near Σ3 to Σ11. It stands for a general boundary, but isn't a draw from a real film's.", "lower grain": {"plane": "(1 -4 1)", "along_x": "[1 0 -1]"}, "upper grain": {"plane": "(-11 -4 5)", "along_x": "[1 -4 -1]"}, "disorientation_deg": 35.4, "that_smallest_equivalent_rotation's_axis_from_the_boundary's_normal_deg": 18, "sigma": 27, "largest_strain_of_either_grain_in_the_plane_percent": 0.0, "r²SCAN_lattice_constants_A": [3.576, 3.576, 3.576]}, "doubts": ["Some of these results are doubtful; see the notes after them."], "guests_per_nm2": 2.46, "segregation_energy_eV": {"r²SCAN": -1.36, "PBEsol": -1.36, "RPBE": -1.16}, "resistance": {"r²SCAN": {"specific_resistance_fOhm_m2": 0.493, "conductance_per_fOhm_m2": 0.7258, "perfect_crystal's_ballistic_conductance_per_fOhm_m2": 1.13, "percent_of_channels_reflected": 35.8, "percent_that_must_reflect_for_want_of_a_channel_at_the_same_wavevector_of_this_cell": 3.0, "change_in_the_resistance_on_every_other_k_point_percent": -0.1}, "PBEsol": {"specific_resistance_fOhm_m2": 0.485, "conductance_per_fOhm_m2": 0.7313, "perfect_crystal's_ballistic_conductance_per_fOhm_m2": 1.13, "percent_of_channels_reflected": 35.5, "percent_that_must_reflect_for_want_of_a_channel_at_the_same_wavevector_of_this_cell": 3.0, "change_in_the_resistance_on_every_other_k_point_percent": -0.3}, "LAK": {"specific_resistance_fOhm_m2": 0.503, "conductance_per_fOhm_m2": 0.7198, "perfect_crystal's_ballistic_conductance_per_fOhm_m2": 1.13, "percent_of_channels_reflected": 36.2, "percent_that_must_reflect_for_want_of_a_channel_at_the_same_wavevector_of_this_cell": 3.0, "change_in_the_resistance_on_every_other_k_point_percent": 0.0}}, "its_range_across_methods_as_percent_of_their_mean": 3.7, "resistivity_that_one_such_boundary_across_a_line_every_10_nm_would_add_uOhm_cm": {"r²SCAN": 4.93, "PBEsol": 4.85, "LAK": 5.03}, "the_clean_boundary": {"r²SCAN_energy_J_m2": 1.03, "specific_resistance_fOhm_m2": {"r²SCAN": 0.167, "PBEsol": 0.168, "LAK": 0.171}}, "added_resistance": {"fOhm_m2": {"r²SCAN": 0.326, "PBEsol": 0.317, "LAK": 0.332}, "as_percent_of_the_clean": {"r²SCAN": 195.5, "PBEsol": 189.3, "LAK": 193.9}, "agreement": "Every method has the resistance rise.", "fOhm_m2_on_every_other_k_point": {"r²SCAN": 0.326, "PBEsol": 0.317, "LAK": 0.333}}, "the_boundary": {"about": "In r²SCAN, against the perfect crystal with as many atoms. An atom is disturbed if its dozen or so nearest neighbours lie, as a root mean square, over 0.25 Å from their places on either side. Those counts, the distances and the holes are of the host's atoms alone. A guest's neighbours reach to 1.25 times its shortest bond to another element, allowing for the atoms' sizes.", "guests": [{"height_over_the_boundary's_plane_A": 0.2, "neighbours_A": [["Cu", 1.94], ["Cu", 1.94], ["Cu", 1.97], ["Cu", 1.97]], "Voronoi_volume_A3": 10.6, "Bader_charge_e": -1.09}, {"height_over_the_boundary's_plane_A": -0.2, "neighbours_A": [["Cu", 1.97], ["Cu", 2.0], ["Cu", 2.05], ["Cu", 2.05], ["Cu", 2.07]], "Voronoi_volume_A3": 10.2, "Bader_charge_e": -1.1}], "the_guest_in_the_bulk": {"sort": "an added atom", "neighbours_A": [["Cu", 1.96], ["Cu", 1.96], ["Cu", 1.97], ["Cu", 1.97], ["Cu", 1.97], ["Cu", 1.97]], "Voronoi_volume_A3": 7.6, "Bader_charge_e": -1.17}, "host's_atoms_gained_by_each_repeat": 1, "with_the_guests": {"repeat's_area_A2": 81.4, "excess_volume_A3_per_A2": 0.48, "disturbed_atoms_per_nm2": 41.8, "thickness_of_their_layer_A": 5.2, "change_in_pairs_within_3.05_A_per_nm2": {"Cu–Cu": -28.3}, "shortest_distances_A": {"Cu–Cu": {"here": 2.31, "in_the_bulk": 2.53}}, "roomiest_hole's_distance_to_its_atoms_A": {"here": 2.01, "in_the_bulk": 1.79}}, "clean": {"repeat's_area_A2": 81.4, "excess_volume_A3_per_A2": 0.3, "disturbed_atoms_per_nm2": 46.7, "thickness_of_their_layer_A": 6.3, "change_in_pairs_within_3.05_A_per_nm2": {"Cu–Cu": -11.1}, "shortest_distances_A": {"Cu–Cu": {"here": 2.29, "in_the_bulk": 2.53}}, "roomiest_hole's_distance_to_its_atoms_A": {"here": 1.98, "in_the_bulk": 1.79}}}, "structure": {"repeat_in_the_plane_A": [[7.5851, 0.0, 0.0], [2.5284, 10.727, 0.0]], "lower_crystal": {"fills_the_heights_below_A": -0.211, "vectors_A": [[-2.5284, 0.0, 0.0], [0.0, -10.727, 0.0], [1.2642, -4.1716, 0.4214]], "atoms_A": [["Cu", 3.793, 10.727, 0.0]]}, "atoms_between_A": [["Cu", 1.265, 0.002, -0.006], ["Cu", 3.793, 0.0, 0.0], ["Cu", 6.32, -0.002, 0.006], ["Cu", 7.579, 6.555, 0.424], ["Cu", 2.523, 6.552, 0.424], ["Cu", 5.049, 6.556, 0.43], ["Cu", 3.804, 2.381, 0.839], ["Cu", 6.328, 2.381, 0.839], ["Cu", 1.274, 2.382, 0.839], ["Cu", 2.532, 8.931, 1.263], ["Cu", 7.578, 8.934, 1.262], ["Cu", 5.053, 8.939, 1.271], ["Cu", 3.795, 4.767, 1.683], ["Cu", 6.322, 4.766, 1.689], ["Cu", 1.266, 4.764, 1.692], ["Cu", 7.606, 0.586, 2.104], ["Cu", 2.541, 0.59, 2.107], ["Cu", 5.065, 0.594, 2.115], ["Cu", 8.837, 7.143, 2.538], ["Cu", 6.306, 7.158, 2.544], ["Cu", 3.78, 7.153, 2.556], ["Cu", 7.598, 2.972, 2.935], ["Cu", 2.543, 2.963, 2.94], ["Cu", 5.063, 2.972, 2.946], ["Cu", 8.857, 9.513, 3.342], ["Cu", 6.328, 9.531, 3.379], ["Cu", 3.815, 9.524, 3.385], ["Cu", 5.056, 5.362, 3.792], ["Cu", 7.571, 5.375, 3.796], ["Cu", 2.527, 5.342, 3.799], ["Cu", 6.362, 1.194, 4.187], ["Cu", 1.317, 1.156, 4.24], ["Cu", 3.79, 1.163, 4.245], ["Cu", 2.473, 7.719, 4.665], ["Cu", 5.056, 7.753, 4.687], ["Cu", 7.543, 7.746, 4.691], ["Cu", 1.256, 3.533, 5.009], ["Cu", 6.319, 3.595, 5.05], ["Cu", 3.813, 3.534, 5.052], ["Cu", 2.559, 10.084, 5.423], ["Cu", 7.678, 10.104, 5.426], ["Cu", 5.129, 10.084, 5.569], ["Cu", 3.843, 5.941, 5.868], ["Cu", 8.792, 5.956, 5.881], ["Cu", 6.286, 5.931, 5.954], ["Cu", 5.1, 1.816, 6.237], ["Cu", 7.574, 1.819, 6.263], ["Cu", 2.607, 1.723, 6.537], ["Cu", 3.681, 8.315, 6.731], ["Cu", 8.794, 8.398, 6.888], ["Cu", 2.504, 4.211, 6.94], ["Cu", 6.14, 8.29, 6.974], ["Cu", 7.537, 4.118, 7.133], ["Cu", 5.09, 4.175, 7.348], ["Cu", 6.77, 10.674, 7.509], ["Cu", 9.476, 10.7, 7.701], ["O", 1.076, 1.139, 7.763], ["Cu", 2.588, 6.475, 7.857], ["Cu", 4.503, 10.066, 8.149], ["O", 7.514, 7.637, 8.177], ["Cu", 5.506, 1.837, 8.574], ["Cu", 6.644, 5.955, 8.604], ["Cu", 3.397, 3.095, 8.761], ["Cu", 4.6, 7.472, 8.927], ["Cu", 1.335, 4.671, 8.969], ["Cu", 2.536, 8.764, 9.124], ["Cu", 1.166, 2.19, 9.461], ["Cu", 8.005, 10.159, 9.491], ["Cu", 3.383, 0.833, 9.599], ["Cu", 6.682, 3.709, 9.613], ["Cu", 4.571, 5.057, 9.746], ["Cu", 7.986, 7.756, 10.087], ["Cu", 2.552, 6.424, 10.198], ["Cu", 5.833, 9.197, 10.229], ["Cu", 3.731, 10.57, 10.47], ["Cu", 6.729, 1.238, 10.61], ["Cu", 4.661, 2.644, 10.793], ["Cu", 2.539, 3.987, 10.919], ["Cu", 7.945, 5.437, 11.026], ["Cu", 5.845, 6.784, 11.053], ["Cu", 3.798, 8.197, 11.285], ["Cu", 9.269, 9.536, 11.447], ["Cu", 4.616, 0.235, 11.644], ["Cu", 2.469, 1.647, 11.708], ["Cu", 7.96, 3.032, 11.761], ["Cu", 5.866, 4.428, 11.968], ["Cu", 3.798, 5.782, 12.172], ["Cu", 9.224, 7.201, 12.3], ["Cu", 7.118, 8.561, 12.341], ["Cu", 5.029, 9.978, 12.547], ["Cu", 0.387, 0.633, 12.702], ["Cu", 5.889, 2.027, 12.867], ["Cu", 3.776, 3.412, 13.01], ["Cu", 1.649, 4.806, 13.11], ["Cu", 7.109, 6.203, 13.245], ["Cu", 5.032, 7.584, 13.383], ["Cu", 2.935, 8.969, 13.549], ["Cu", 8.406, 10.354, 13.691], ["Cu", 3.754, 1.042, 13.825], ["Cu", 1.636, 2.434, 13.943], ["Cu", 7.132, 3.816, 14.077], ["Cu", 5.034, 5.201, 14.262], ["Cu", 2.92, 6.594, 14.387], ["Cu", 8.385, 7.986, 14.515], ["Cu", 6.288, 9.373, 14.637], ["Cu", 1.654, 0.042, 14.799], ["Cu", 7.138, 1.428, 14.956], ["Cu", 5.032, 2.82, 15.103], ["Cu", 2.911, 4.214, 15.23], ["Cu", 8.386, 5.606, 15.351], ["Cu", 6.281, 6.996, 15.502], ["Cu", 4.186, 8.38, 15.654], ["Cu", 9.667, 9.768, 15.789], ["Cu", 5.02, 0.435, 15.922], ["Cu", 2.907, 1.833, 16.059], ["Cu", 0.802, 3.224, 16.201], ["Cu", 6.29, 4.61, 16.357], ["Cu", 4.18, 5.998, 16.5], ["Cu", 2.072, 7.39, 16.629]], "upper_crystal": {"fills_the_heights_above_A": 16.699, "vectors_A": [[7.5851, 0.0, 0.0], [2.5284, 10.727, 0.0], [-2.107, 1.3905, 0.1405]], "atoms_A": [["Cu", 2.072, 7.39, 16.629]]}}, "notes_on_the_results": {"doubts": ["The host has changed its form, which the added resistance includes. With the guests taken out again, r²SCAN relaxes it to 0.07 eV a repeat below the clean form, where it has 0.167 fΩ m² against the clean form's 0.167. "]}, "run_times": ["search for the boundary's low forms, on the learned potentials NEP89, PET-MAD-XS and PET-MAD, 3 runs: 3,664 to 3,721 s each on 32 vCPUs (Intel Xeon).", "anneals by molecular dynamics, and relaxations with a learned potential, and not DFT (236 atoms): 354 s on one shared H100.", "r²SCAN relaxation of a form of the boundary, in our DFT code, 9 runs (234 to 236 atoms): 192 to 2,207 s each on 16 vCPUs (AMD EPYC, Intel Xeon, Intel Xeon 6975P-C, Intel Xeon Platinum 8488C).", "r²SCAN single points of the grains' perfect crystals, in our DFT code, 2 runs (1 atoms): 10 to 14 s each on one H200.", "r²SCAN relaxation of the clean boundary, in our DFT code (228 atoms): 11 s on one H200.", "relaxations of the guest in the perfect crystal's holes, on the learned potential PET-MAD (145 atoms): 118 s on 16 vCPUs (AMD EPYC).", "r²SCAN relaxation of the guest in the perfect crystal, in our DFT code, 3 runs (144 to 145 atoms): 145 to 305 s each on 16 vCPUs (AMD EPYC).", "r²SCAN single point of the perfect supercell, in our DFT code (144 atoms): 45 s on 16 vCPUs (AMD EPYC).", "r²SCAN single point of the guest in the perfect crystal, in our DFT code (145 atoms): 108 s on one H200.", "r²SCAN single point of the perfect supercell, in our DFT code (144 atoms): 127 s on one H200.", "PBEsol relaxation of the bulk, in our DFT code (1 atoms): 6 s on 16 vCPUs (AMD EPYC).", "PBEsol single point of the guest in the perfect crystal, in our DFT code (145 atoms): 56 s on one H200.", "PBEsol single point of the perfect supercell, in our DFT code (144 atoms): 35 s on one H200.", "RPBE relaxation of the bulk, in our DFT code (1 atoms): 6 s on 16 vCPUs (AMD EPYC).", "RPBE single point of the guest in the perfect crystal, in our DFT code (145 atoms): 69 s on one H200.", "RPBE single point of the perfect supercell, in our DFT code (144 atoms): 41 s on one H200.", "r²SCAN single point of the bicrystal with its guests, in our DFT code (234 atoms): 85 s on one H100.", "PBEsol single point of the bicrystal with its guests, in our DFT code (234 atoms): 41 s on one H100.", "PBEsol single points of the grains' perfect crystals, in our DFT code (1 atoms): 10 s on one H200.", "RPBE single point of the bicrystal with its guests, in our DFT code (234 atoms): 44 s on one H100.", "RPBE single points of the grains' perfect crystals, in our DFT code (1 atoms): 10 s on one H200.", "r²SCAN single point of the bicrystal, in our DFT code (228 atoms): 74 s on one H200.", "PBEsol single point of the bicrystal, in our DFT code (228 atoms): 44 s on one H200.", "RPBE single point of the bicrystal, in our DFT code (228 atoms): 41 s on one H200.", "r²SCAN transmission in our DFT code, 2 runs (332 to 334 atoms): 220 to 245 s each on one H100.", "PBEsol transmission in our DFT code (334 atoms): 239 s on one H100.", "LAK transmission in our DFT code (334 atoms): 298 s on one H100.", "r²SCAN transmission in our DFT code (331 atoms): 204 s on one H200.", "PBEsol transmission in our DFT code (331 atoms): 165 s on one H200.", "LAK transmission in our DFT code (331 atoms): 230 s on one H200.", "r²SCAN relaxation of the boundary with its guests taken out again, in our DFT code (230 atoms): 21 s on one H100."]}